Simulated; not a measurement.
{"material": "amorphous Si₀.₉Al₀.₁O₁.₁₉N₀.₅₁ on 4H-SiC", "family": "amorphous insulators on GaN and silicon carbide", "design": {"channel": "4H-SiC", "host": "Si", "guest": "Al", "share": 0.1, "nitrogen": 0.3}, "what": "one periodic stack of amorphous Si₀.₉Al₀.₁O₁.₁₉N₀.₅₁ and 4H-SiC(0001), with two interfaces", "formula": "Al4C120H24N24O56Si157", "method": "Quenched from the melt with the learned potential PET-MAD, and partly relaxed in r²SCAN with the channel's inner planes held. The barriers use this stack's line-up, HSE06 edges for the channel, and dielectric-dependent PBE0 edges for the vibrating glass. The channel is two mirrored halves, whose backs are capped with hydrogen and face each other across a gap.", "check_against_measurements": {"summary": "Barriers for holes were compared with 18 photoemission values from three groups, mostly of simple oxides on GaN. A change of insulator within one group's values was 0.63 eV off, against 1.03 eV for predicting no change, but among the metal oxides alone it was hardly better than predicting no change. Barriers for electrons failed the same check (1.6 eV off, no better than no change), and oxynitrides, the interface's own dipole and the other properties are unchecked.", "properties": {"barrier for holes": {"bar": "missed, with an error in a change of 0.63 eV, where 0.5 was allowed and predicting no change gives 1.03", "least_change_taken_as_resolved": "0.65 eV"}}, "failed": {"barrier for electrons": "an error in a change of 1.63 eV, against a bar of 0.50 and 1.60 for predicting no change"}}, "known_limit": "Against 12 measured cases on GaN and SiC, ten of this method's conduction edges were within about 0.8 eV, as often high as low. MgO's was about 3 eV too low, and that of an oxide of Al and Ti 1.5 eV too high. So a change in the barrier for electrons between insulators was no better than predicting none.", "caveats": ["By our own rule, a cell is partly crystallised if its cations' strongest Bragg peak is over half a perfect crystal's. Glassy ones have 0.15 to 0.4 of it, and some lie between.", "The hybrid's gaps of these glasses can miss those of real films by about 2 eV either way. Silica's is 9.9 eV against a measured 8.9 (Afanas'ev and Stesmans, 2000), and MgO's barriers on GaN are 2.3 eV for holes and 0.1 for electrons, against a measured 1.2 and 2.8 (Supardan and colleagues, 2019)."], "against_photoemission": "This very pair wasn't compared. In the check's SiO₂ on 4H-SiC, the insulator's conduction edge over the channel's valence edge is 0.13 eV above one group's measured value, and the barrier for holes is 0.88 eV above one group's measured value. Nitrogen moves the valence edge, and this design may miss by another amount.", "quench_ps": 13.8, "partly_crystallised": false, "strongest_bragg_peak_of_the_cations": 0.18, "barriers_ev": {"electrons": 2.503, "holes": 1.47}, "r2scan_gap_at_one_k_point_ev": 1.853, "largest_force_left_ev_angstrom": 0.069, "structure_from_learned_potential": {"lattice_angstrom": [[9.228, 5.328, 0.0], [-9.228, 5.328, 0.0], [0.0, 0.0, 44.888]], "sites_fractional": [["Si", 0.0029, 0.4932, 0.6132], ["Si", 0.1668, 0.8336, 0.6109], ["Si", 0.0033, 0.9989, 0.6097], ["Si", 0.1767, 0.3389, 0.6086], ["Si", 0.3389, 0.6693, 0.6106], ["Si", 0.3333, 0.1692, 0.6114], ["Si", 0.5049, 0.5046, 0.6098], ["Si", 0.6668, 0.8314, 0.6097], ["Si", 0.509, 0.0103, 0.613], ["Si", 0.6702, 0.336, 0.6093], ["Si", 0.8377, 0.6693, 0.609], ["Si", 0.8401, 0.163, 0.6086], ["C", 0.1675, 0.6643, 0.5987], ["C", 0.3373, 0.0021, 0.5986], ["C", 0.1685, 0.1678, 0.5963], ["C", 0.3402, 0.5051, 0.5948], ["C", 0.5027, 0.8394, 0.5975], ["C", 0.5014, 0.3348, 0.5969], ["C", 0.6707, 0.668, 0.5955], ["C", 0.8347, 0.9964, 0.5962], ["C", 0.6739, 0.1692, 0.5966], ["C", 0.8397, 0.501, 0.5976], ["C", 0.0043, 0.8351, 0.595], ["C", 0.0039, 0.3322, 0.5962], ["Si", 0.1662, 0.6657, 0.5552], ["Si", 0.3342, 0.0002, 0.5552], ["Si", 0.167, 0.1667, 0.5542], ["Si", 0.3347, 0.5011, 0.5537], ["Si", 0.4999, 0.8346, 0.5548], ["Si", 0.4997, 0.3335, 0.5545], ["Si", 0.6671, 0.6669, 0.5539], ["Si", 0.8333, 0.9989, 0.554], ["Si", 0.6676, 0.1666, 0.5543], ["Si", 0.8352, 0.5002, 0.5547], ["Si", 0.0008, 0.8338, 0.5538], ["Si", 0.0004, 0.3335, 0.5541], ["C", 0.1667, 0.5, 0.5405], ["C", 0.3333, 0.8333, 0.5405], ["C", 0.1667, 1.0, 0.5405], ["C", 0.3333, 0.3333, 0.5405], ["C", 0.5, 0.6667, 0.5405], ["C", 0.5, 0.1667, 0.5405], ["C", 0.6667, 0.5, 0.5405], ["C", 0.8333, 0.8333, 0.5405], ["C", 0.6667, 1.0, 0.5405], ["C", 0.8333, 0.3333, 0.5405], ["C", 0.0, 0.6667, 0.5405], ["C", 0.0, 0.1667, 0.5405], ["Si", 0.1667, 0.5, 0.4983], ["Si", 0.3333, 0.8333, 0.4983], ["Si", 0.1667, 1.0, 0.4983], ["Si", 0.3333, 0.3333, 0.4983], ["Si", 0.5, 0.6667, 0.4983], ["Si", 0.5, 0.1667, 0.4983], ["Si", 0.6667, 0.5, 0.4983], ["Si", 0.8333, 0.8333, 0.4983], ["Si", 0.6667, 1.0, 0.4983], ["Si", 0.8333, 0.3333, 0.4983], ["Si", 0.0, 0.6667, 0.4983], ["Si", 0.0, 0.1667, 0.4983], ["C", 0.1667, 0.6667, 0.4843], ["C", 0.3333, 0.0, 0.4843], ["C", 0.1667, 0.1667, 0.4843], ["C", 0.3333, 0.5, 0.4843], ["C", 0.5, 0.8333, 0.4843], ["C", 0.5, 0.3333, 0.4843], ["C", 0.6667, 0.6667, 0.4843], ["C", 0.8333, 0.0, 0.4843], ["C", 0.6667, 0.1667, 0.4843], ["C", 0.8333, 0.5, 0.4843], ["C", 0.0, 0.8333, 0.4843], ["C", 0.0, 0.3333, 0.4843], ["Si", 0.1667, 0.6667, 0.4422], ["Si", 0.3333, 0.0, 0.4422], ["Si", 0.1667, 0.1667, 0.4422], ["Si", 0.3333, 0.5, 0.4422], ["Si", 0.5, 0.8333, 0.4422], ["Si", 0.5, 0.3333, 0.4422], ["Si", 0.6667, 0.6667, 0.4422], ["Si", 0.8333, 0.0, 0.4422], ["Si", 0.6667, 0.1667, 0.4422], ["Si", 0.8333, 0.5, 0.4422], ["Si", 0.0, 0.8333, 0.4422], ["Si", 0.0, 0.3333, 0.4422], ["C", 1.0, 0.5, 0.4283], ["C", 0.1667, 0.8333, 0.4283], ["C", 0.0, 0.0, 0.4283], ["C", 0.1667, 0.3333, 0.4283], ["C", 0.3333, 0.6667, 0.4283], ["C", 0.3333, 0.1667, 0.4283], ["C", 0.5, 0.5, 0.4283], ["C", 0.6667, 0.8333, 0.4283], ["C", 0.5, 1.0, 0.4283], ["C", 0.6667, 0.3333, 0.4283], ["C", 0.8333, 0.6667, 0.4283], ["C", 0.8333, 0.1667, 0.4283], ["Si", 1.0, 0.5, 0.3861], ["Si", 0.1667, 0.8333, 0.3861], ["Si", 0.0, 0.0, 0.3861], ["Si", 0.1667, 0.3333, 0.3861], ["Si", 0.3333, 0.6667, 0.3861], ["Si", 0.3333, 0.1667, 0.3861], ["Si", 0.5, 0.5, 0.3861], ["Si", 0.6667, 0.8333, 0.3861], ["Si", 0.5, 1.0, 0.3861], ["Si", 0.6667, 0.3333, 0.3861], ["Si", 0.8333, 0.6667, 0.3861], ["Si", 0.8333, 0.1667, 0.3861], ["C", 0.1667, 0.6667, 0.3721], ["C", 0.3333, 0.0, 0.3721], ["C", 0.1667, 0.1667, 0.3721], ["C", 0.3333, 0.5, 0.3721], ["C", 0.5, 0.8333, 0.3721], ["C", 0.5, 0.3333, 0.3721], ["C", 0.6667, 0.6667, 0.3721], ["C", 0.8333, 0.0, 0.3721], ["C", 0.6667, 0.1667, 0.3721], ["C", 0.8333, 0.5, 0.3721], ["C", 0.0, 0.8333, 0.3721], ["C", 0.0, 0.3333, 0.3721], ["H", 0.1667, 0.6667, 0.3482], ["H", 0.3333, 0.0, 0.3482], ["H", 0.1667, 0.1667, 0.3482], ["H", 0.3333, 0.5, 0.3482], ["H", 0.5, 0.8333, 0.3482], ["H", 0.5, 0.3333, 0.3482], ["H", 0.6667, 0.6667, 0.3482], ["H", 0.8333, 0.0, 0.3482], ["H", 0.6667, 0.1667, 0.3482], ["H", 0.8333, 0.5, 0.3482], ["H", 0.0, 0.8333, 0.3482], ["H", 0.0, 0.3333, 0.3482], ["Si", 0.9896, 0.4991, 0.9989], ["Si", 0.1769, 0.8441, 0.0002], ["Si", 0.0035, 0.001, 0.0017], ["Si", 0.168, 0.3359, 0.9996], ["Si", 0.3267, 0.6646, 0.0023], ["Si", 0.337, 0.1763, 0.0017], ["Si", 0.497, 0.5056, 0.9998], ["Si", 0.6634, 0.8333, 0.9986], ["Si", 0.5019, 0.0022, 0.0013], ["Si", 0.66, 0.3438, 0.9992], ["Si", 0.8417, 0.6726, 0.9994], ["Si", 0.8411, 0.1668, 0.9958], ["C", 0.161, 0.6687, 0.0134], ["C", 0.3389, 0.0083, 0.015], ["C", 0.166, 0.1694, 0.0142], ["C", 0.3306, 0.5001, 0.0154], ["C", 0.4981, 0.8328, 0.0143], ["C", 0.4979, 0.34, 0.0155], ["C", 0.6689, 0.6695, 0.0123], ["C", 0.8339, 0.0006, 0.0126], ["C", 0.6727, 0.1732, 0.0105], ["C", 0.8293, 0.502, 0.0146], ["C", 0.0063, 0.8388, 0.0145], ["C", 0.0001, 0.335, 0.0121], ["Si", 0.1648, 0.6668, 0.0559], ["Si", 0.3341, 0.0013, 0.0566], ["Si", 0.1666, 0.1674, 0.0565], ["Si", 0.3326, 0.4992, 0.0567], ["Si", 0.4999, 0.8329, 0.0563], ["Si", 0.5001, 0.335, 0.0567], ["Si", 0.667, 0.6669, 0.0553], ["Si", 0.8331, 0.0003, 0.0556], ["Si", 0.6692, 0.1686, 0.0548], ["Si", 0.8323, 0.5002, 0.0561], ["Si", 0.0011, 0.8341, 0.0564], ["Si", 0.9995, 0.3333, 0.0553], ["C", 0.1667, 0.5, 0.07], ["C", 0.3333, 0.8333, 0.07], ["C", 0.1667, 1.0, 0.07], ["C", 0.3333, 0.3333, 0.07], ["C", 0.5, 0.6667, 0.07], ["C", 0.5, 0.1667, 0.07], ["C", 0.6667, 0.5, 0.07], ["C", 0.8333, 0.8333, 0.07], ["C", 0.6667, 1.0, 0.07], ["C", 0.8333, 0.3333, 0.07], ["C", 0.0, 0.6667, 0.07], ["C", 0.0, 0.1667, 0.07], ["Si", 0.1667, 0.5, 0.1122], ["Si", 0.3333, 0.8333, 0.1122], ["Si", 0.1667, 1.0, 0.1122], ["Si", 0.3333, 0.3333, 0.1122], ["Si", 0.5, 0.6667, 0.1122], ["Si", 0.5, 0.1667, 0.1122], ["Si", 0.6667, 0.5, 0.1122], ["Si", 0.8333, 0.8333, 0.1122], ["Si", 0.6667, 1.0, 0.1122], ["Si", 0.8333, 0.3333, 0.1122], ["Si", 0.0, 0.6667, 0.1122], ["Si", 0.0, 0.1667, 0.1122], ["C", 0.1667, 0.6667, 0.1262], ["C", 0.3333, 0.0, 0.1262], ["C", 0.1667, 0.1667, 0.1262], ["C", 0.3333, 0.5, 0.1262], ["C", 0.5, 0.8333, 0.1262], ["C", 0.5, 0.3333, 0.1262], ["C", 0.6667, 0.6667, 0.1262], ["C", 0.8333, 0.0, 0.1262], ["C", 0.6667, 0.1667, 0.1262], ["C", 0.8333, 0.5, 0.1262], ["C", 0.0, 0.8333, 0.1262], ["C", 0.0, 0.3333, 0.1262], ["Si", 0.1667, 0.6667, 0.1683], ["Si", 0.3333, 0.0, 0.1683], ["Si", 0.1667, 0.1667, 0.1683], ["Si", 0.3333, 0.5, 0.1683], ["Si", 0.5, 0.8333, 0.1683], ["Si", 0.5, 0.3333, 0.1683], ["Si", 0.6667, 0.6667, 0.1683], ["Si", 0.8333, 0.0, 0.1683], ["Si", 0.6667, 0.1667, 0.1683], ["Si", 0.8333, 0.5, 0.1683], ["Si", 0.0, 0.8333, 0.1683], ["Si", 0.0, 0.3333, 0.1683], ["C", 1.0, 0.5, 0.1822], ["C", 0.1667, 0.8333, 0.1822], ["C", 0.0, 0.0, 0.1822], ["C", 0.1667, 0.3333, 0.1822], ["C", 0.3333, 0.6667, 0.1822], ["C", 0.3333, 0.1667, 0.1822], ["C", 0.5, 0.5, 0.1822], ["C", 0.6667, 0.8333, 0.1822], ["C", 0.5, 1.0, 0.1822], ["C", 0.6667, 0.3333, 0.1822], ["C", 0.8333, 0.6667, 0.1822], ["C", 0.8333, 0.1667, 0.1822], ["Si", 1.0, 0.5, 0.2244], ["Si", 0.1667, 0.8333, 0.2244], ["Si", 0.0, 0.0, 0.2244], ["Si", 0.1667, 0.3333, 0.2244], ["Si", 0.3333, 0.6667, 0.2244], ["Si", 0.3333, 0.1667, 0.2244], ["Si", 0.5, 0.5, 0.2244], ["Si", 0.6667, 0.8333, 0.2244], ["Si", 0.5, 1.0, 0.2244], ["Si", 0.6667, 0.3333, 0.2244], ["Si", 0.8333, 0.6667, 0.2244], ["Si", 0.8333, 0.1667, 0.2244], ["C", 0.1667, 0.6667, 0.2384], ["C", 0.3333, 0.0, 0.2384], ["C", 0.1667, 0.1667, 0.2384], ["C", 0.3333, 0.5, 0.2384], ["C", 0.5, 0.8333, 0.2384], ["C", 0.5, 0.3333, 0.2384], ["C", 0.6667, 0.6667, 0.2384], ["C", 0.8333, 0.0, 0.2384], ["C", 0.6667, 0.1667, 0.2384], ["C", 0.8333, 0.5, 0.2384], ["C", 0.0, 0.8333, 0.2384], ["C", 0.0, 0.3333, 0.2384], ["H", 0.1667, 0.6667, 0.2623], ["H", 0.3333, 0.0, 0.2623], ["H", 0.1667, 0.1667, 0.2623], ["H", 0.3333, 0.5, 0.2623], ["H", 0.5, 0.8333, 0.2623], ["H", 0.5, 0.3333, 0.2623], ["H", 0.6667, 0.6667, 0.2623], ["H", 0.8333, 0.0, 0.2623], ["H", 0.6667, 0.1667, 0.2623], ["H", 0.8333, 0.5, 0.2623], ["H", 0.0, 0.8333, 0.2623], ["H", 0.0, 0.3333, 0.2623], ["O", 0.9858, 0.6228, 0.8628], ["N", 0.0201, 0.4618, 0.6525], ["Si", 0.4144, 0.3997, 0.8821], ["O", 0.7656, 0.1175, 0.8349], ["N", 0.5313, 0.8723, 0.7381], ["Si", 0.4434, 0.9691, 0.7442], ["Si", 0.5623, 0.3645, 0.8325], ["O", 0.113, 0.6282, 0.9115], ["N", 0.9944, 0.9811, 0.6482], ["O", 0.9716, 0.2092, 0.7956], ["Si", 0.0455, 0.1629, 0.9451], ["N", 0.1333, 0.2562, 0.7464], ["O", 0.6788, 0.9544, 0.7892], ["O", 0.246, 0.3522, 0.8828], ["Si", 0.1762, 0.3243, 0.7104], ["Si", 0.964, 0.9333, 0.8949], ["Al", 0.9496, 0.7694, 0.7805], ["Si", 0.6113, 0.2033, 0.6697], ["O", 0.7587, 0.3106, 0.9265], ["O", 0.3233, 0.1765, 0.6472], ["N", 0.3454, 0.6545, 0.6494], ["O", 0.803, 0.8574, 0.909], ["N", 0.8633, 0.6708, 0.8175], ["O", 0.0249, 0.0043, 0.9626], ["O", 0.5274, 0.6714, 0.6965], ["N", 0.9294, 0.428, 0.815], ["Si", 0.3648, 0.9605, 0.9414], ["N", 0.0209, 0.8972, 0.7473], ["Si", 0.5367, 0.6274, 0.8343], ["N", 0.4132, 0.5737, 0.753], ["O", 0.9873, 0.6351, 0.769], ["N", 0.7218, 0.7914, 0.7428], ["Si", 0.9911, 0.8196, 0.6613], ["O", 0.7166, 0.4171, 0.8485], ["Si", 0.1362, 0.9015, 0.7198], ["O", 0.1974, 0.3627, 0.6444], ["O", 0.8366, 0.5543, 0.9119], ["O", 0.8595, 0.1495, 0.6469], ["O", 0.6453, 0.8149, 0.6462], ["O", 0.429, 0.1162, 0.9242], ["O", 0.4898, 0.2061, 0.6904], ["Si", 0.2488, 0.2504, 0.7749], ["O", 0.3008, 0.6334, 0.9666], ["Si", 0.9915, 0.6614, 0.8975], ["Si", 0.3195, 0.508, 0.9494], ["Si", 0.6967, 0.9329, 0.7545], ["N", 0.2373, 0.1225, 0.8009], ["O", 0.5022, 0.9229, 0.8345], ["N", 0.9827, 0.9312, 0.8576], ["O", 0.3922, 0.9933, 0.7776], ["Si", 0.8802, 0.8453, 0.722], ["N", 0.9249, 0.3618, 0.7527], ["O", 0.4651, 0.5154, 0.9637], ["Si", 0.9188, 0.2619, 0.825], ["Si", 0.8291, 0.2139, 0.9227], ["O", 0.2101, 0.4866, 0.6984], ["O", 0.2364, 0.9027, 0.8374], ["O", 0.0239, 0.2655, 0.8515], ["Si", 0.0738, 0.2591, 0.8851], ["O", 0.9861, 0.3154, 0.9058], ["O", 0.6699, 0.3339, 0.6453], ["O", 0.414, 0.6429, 0.8152], ["O", 0.2851, 0.895, 0.7263], ["Si", 0.8562, 0.8175, 0.8318], ["Si", 0.5104, 0.6691, 0.6615], ["Al", 0.1263, 0.9917, 0.828], ["Si", 0.326, 0.5474, 0.7845], ["O", 0.3037, 0.7179, 0.8682], ["N", 0.0413, 0.8369, 0.9099], ["N", 0.6395, 0.3806, 0.962], ["O", 0.4393, 0.2982, 0.8585], ["O", 0.1395, 0.8308, 0.6471], ["N", 0.0169, 0.2309, 0.6894], ["Si", 0.8749, 0.5353, 0.8351], ["Si", 0.4804, 0.2743, 0.9407], ["O", 0.7168, 0.0593, 0.9084], ["N", 0.7633, 0.251, 0.6904], ["N", 0.1762, 0.3326, 0.9594], ["N", 0.9779, 0.7872, 0.6981], ["O", 0.6521, 0.8362, 0.9628], ["O", 0.8537, 0.9491, 0.6977], ["Si", 0.0054, 0.5009, 0.7788], ["O", 0.5129, 0.5298, 0.6461], ["O", 0.562, 0.5051, 0.818], ["O", 0.4975, 0.5652, 0.8687], ["N", 0.8829, 0.6837, 0.9626], ["Si", 0.6633, 0.9501, 0.8246], ["N", 0.687, 0.8044, 0.8353], ["Si", 0.9736, 0.2354, 0.7601], ["O", 0.2014, 0.0467, 0.6985], ["Si", 0.3336, 0.1877, 0.6835], ["O", 0.3133, 0.3167, 0.6968], ["O", 0.5362, 0.0505, 0.6493], ["O", 0.3733, 0.8515, 0.9174], ["Si", 0.938, 0.0658, 0.6721], ["O", 0.8235, 0.0986, 0.7437], ["Si", 0.3417, 0.8465, 0.8457], ["Si", 0.5264, 0.7045, 0.7321], ["O", 0.9473, 0.4732, 0.9633], ["O", 0.3867, 0.2446, 0.7587], ["O", 0.3318, 0.5758, 0.916], ["Si", 0.8104, 0.4709, 0.9438], ["O", 0.1788, 0.5603, 0.7824], ["N", 0.0476, 0.1141, 0.9082], ["O", 0.3496, 0.2041, 0.9658], ["O", 0.8504, 0.6848, 0.6452], ["Al", 0.7583, 0.2336, 0.7314], ["Si", 0.1971, 0.4995, 0.6625], ["Si", 0.2807, 0.6891, 0.9046], ["O", 0.4906, 0.9917, 0.9654], ["Al", 0.7324, 0.937, 0.9317], ["O", 0.4645, 0.3745, 0.9149], ["Si", 0.3954, 0.1438, 0.7864], ["Si", 0.917, 0.2975, 0.6717], ["N", 0.1975, 0.876, 0.9615], ["Si", 0.0286, 0.8294, 0.948], ["O", 0.2751, 0.3836, 0.7962], ["O", 0.5764, 0.134, 0.7392], ["O", 0.5339, 0.2419, 0.808], ["O", 0.9597, 0.9185, 0.8033], ["N", 0.875, 0.1455, 0.9558]]}, "structure_after_r2scan": {"lattice_angstrom": [[9.228, 5.328, 0.0], [-9.228, 5.328, 0.0], [0.0, 0.0, 44.888]], "sites_fractional": [["Si", 0.9995, 0.4904, 0.6135], ["Si", 0.1635, 0.8308, 0.611], ["Si", 0.9999, 0.9963, 0.6099], ["Si", 0.1733, 0.3362, 0.6088], ["Si", 0.3354, 0.6663, 0.6109], ["Si", 0.3303, 0.1663, 0.6117], ["Si", 0.5016, 0.5015, 0.6098], ["Si", 0.6634, 0.8284, 0.61], ["Si", 0.5059, 0.0078, 0.6129], ["Si", 0.6674, 0.3334, 0.6095], ["Si", 0.8338, 0.6662, 0.609], ["Si", 0.8369, 0.1605, 0.6087], ["C", 0.1649, 0.6624, 0.5987], ["C", 0.3343, 0.9996, 0.5986], ["C", 0.166, 0.1655, 0.5965], ["C", 0.337, 0.5024, 0.5948], ["C", 0.4998, 0.8369, 0.5976], ["C", 0.4988, 0.332, 0.5971], ["C", 0.6678, 0.6657, 0.5954], ["C", 0.8316, 0.994, 0.5963], ["C", 0.6714, 0.1673, 0.5965], ["C", 0.8364, 0.4985, 0.5975], ["C", 0.0012, 0.8326, 0.5951], ["C", 0.001, 0.3297, 0.5962], ["Si", 0.1657, 0.6652, 0.5553], ["Si", 0.3336, 0.9997, 0.5554], ["Si", 0.1666, 0.1663, 0.5544], ["Si", 0.3343, 0.5007, 0.5538], ["Si", 0.4994, 0.8342, 0.555], ["Si", 0.4992, 0.3331, 0.5547], ["Si", 0.6667, 0.6666, 0.554], ["Si", 0.8327, 0.9984, 0.5542], ["Si", 0.6674, 0.1664, 0.5544], ["Si", 0.8347, 0.4997, 0.5548], ["Si", 0.0003, 0.8335, 0.5539], ["Si", 0.9999, 0.3331, 0.5543], ["C", 0.1667, 0.5, 0.5405], ["C", 0.3333, 0.8333, 0.5405], ["C", 0.1667, 1.0, 0.5405], ["C", 0.3333, 0.3333, 0.5405], ["C", 0.5, 0.6667, 0.5405], ["C", 0.5, 0.1667, 0.5405], ["C", 0.6667, 0.5, 0.5405], ["C", 0.8333, 0.8333, 0.5405], ["C", 0.6667, 1.0, 0.5405], ["C", 0.8333, 0.3333, 0.5405], ["C", 0.0, 0.6667, 0.5405], ["C", 0.0, 0.1667, 0.5405], ["Si", 0.1667, 0.5, 0.4983], ["Si", 0.3333, 0.8333, 0.4983], ["Si", 0.1667, 1.0, 0.4983], ["Si", 0.3333, 0.3333, 0.4983], ["Si", 0.5, 0.6667, 0.4983], ["Si", 0.5, 0.1667, 0.4983], ["Si", 0.6667, 0.5, 0.4983], ["Si", 0.8333, 0.8333, 0.4983], ["Si", 0.6667, 1.0, 0.4983], ["Si", 0.8333, 0.3333, 0.4983], ["Si", 0.0, 0.6667, 0.4983], ["Si", 0.0, 0.1667, 0.4983], ["C", 0.1667, 0.6667, 0.4843], ["C", 0.3333, 0.0, 0.4843], ["C", 0.1667, 0.1667, 0.4843], ["C", 0.3333, 0.5, 0.4843], ["C", 0.5, 0.8333, 0.4843], ["C", 0.5, 0.3333, 0.4843], ["C", 0.6667, 0.6667, 0.4843], ["C", 0.8333, 0.0, 0.4843], ["C", 0.6667, 0.1667, 0.4843], ["C", 0.8333, 0.5, 0.4843], ["C", 0.0, 0.8333, 0.4843], ["C", 0.0, 0.3333, 0.4843], ["Si", 0.1667, 0.6667, 0.4422], ["Si", 0.3333, 0.0, 0.4422], ["Si", 0.1667, 0.1667, 0.4422], ["Si", 0.3333, 0.5, 0.4422], ["Si", 0.5, 0.8333, 0.4422], ["Si", 0.5, 0.3333, 0.4422], ["Si", 0.6667, 0.6667, 0.4422], ["Si", 0.8333, 0.0, 0.4422], ["Si", 0.6667, 0.1667, 0.4422], ["Si", 0.8333, 0.5, 0.4422], ["Si", 0.0, 0.8333, 0.4422], ["Si", 0.0, 0.3333, 0.4422], ["C", 1.0, 0.5, 0.4283], ["C", 0.1667, 0.8333, 0.4283], ["C", 0.0, 0.0, 0.4283], ["C", 0.1667, 0.3333, 0.4283], ["C", 0.3333, 0.6667, 0.4283], ["C", 0.3333, 0.1667, 0.4283], ["C", 0.5, 0.5, 0.4283], ["C", 0.6667, 0.8333, 0.4283], ["C", 0.5, 1.0, 0.4283], ["C", 0.6667, 0.3333, 0.4283], ["C", 0.8333, 0.6667, 0.4283], ["C", 0.8333, 0.1667, 0.4283], ["Si", 1.0, 0.5, 0.3861], ["Si", 0.1667, 0.8333, 0.3861], ["Si", 0.0, 0.0, 0.3861], ["Si", 0.1667, 0.3333, 0.3861], ["Si", 0.3333, 0.6667, 0.3861], ["Si", 0.3333, 0.1667, 0.3861], ["Si", 0.5, 0.5, 0.3861], ["Si", 0.6667, 0.8333, 0.3861], ["Si", 0.5, 1.0, 0.3861], ["Si", 0.6667, 0.3333, 0.3861], ["Si", 0.8333, 0.6667, 0.3861], ["Si", 0.8333, 0.1667, 0.3861], ["C", 0.1667, 0.6667, 0.3721], ["C", 0.3333, 0.0, 0.3721], ["C", 0.1667, 0.1667, 0.3721], ["C", 0.3333, 0.5, 0.3721], ["C", 0.5, 0.8333, 0.3721], ["C", 0.5, 0.3333, 0.3721], ["C", 0.6667, 0.6667, 0.3721], ["C", 0.8333, 0.0, 0.3721], ["C", 0.6667, 0.1667, 0.3721], ["C", 0.8333, 0.5, 0.3721], ["C", 0.0, 0.8333, 0.3721], ["C", 0.0, 0.3333, 0.3721], ["H", 0.1667, 0.6667, 0.3482], ["H", 0.3333, 0.0, 0.3482], ["H", 0.1667, 0.1667, 0.3482], ["H", 0.3333, 0.5, 0.3482], ["H", 0.5, 0.8333, 0.3482], ["H", 0.5, 0.3333, 0.3482], ["H", 0.6667, 0.6667, 0.3482], ["H", 0.8333, 0.0, 0.3482], ["H", 0.6667, 0.1667, 0.3482], ["H", 0.8333, 0.5, 0.3482], ["H", 0.0, 0.8333, 0.3482], ["H", 0.0, 0.3333, 0.3482], ["Si", 0.9888, 0.4965, 0.9991], ["Si", 0.1756, 0.8416, 0.0002], ["Si", 0.0019, 0.9984, 0.0017], ["Si", 0.1667, 0.3334, 0.9998], ["Si", 0.3259, 0.6624, 0.0023], ["Si", 0.3361, 0.1739, 0.0017], ["Si", 0.4961, 0.5036, 0.9997], ["Si", 0.6627, 0.8317, 0.9988], ["Si", 0.5001, 0.9994, 0.0013], ["Si", 0.6587, 0.3407, 0.9992], ["Si", 0.84, 0.6695, 0.9995], ["Si", 0.8398, 0.1646, 0.996], ["C", 0.1603, 0.6666, 0.0134], ["C", 0.3378, 0.0064, 0.015], ["C", 0.1652, 0.167, 0.0142], ["C", 0.3301, 0.4984, 0.0155], ["C", 0.4971, 0.831, 0.0144], ["C", 0.497, 0.3382, 0.0155], ["C", 0.668, 0.6677, 0.0124], ["C", 0.8331, 0.9987, 0.0128], ["C", 0.6709, 0.1705, 0.0106], ["C", 0.8283, 0.4996, 0.0148], ["C", 0.005, 0.8367, 0.0145], ["C", 0.9993, 0.3332, 0.0124], ["Si", 0.1647, 0.6664, 0.0558], ["Si", 0.3339, 0.001, 0.0565], ["Si", 0.1664, 0.1669, 0.0563], ["Si", 0.3324, 0.4989, 0.0566], ["Si", 0.4995, 0.8325, 0.0562], ["Si", 0.4999, 0.3347, 0.0566], ["Si", 0.6667, 0.6663, 0.0552], ["Si", 0.8331, 0.9999, 0.0555], ["Si", 0.6687, 0.1681, 0.0548], ["Si", 0.8319, 0.4997, 0.0561], ["Si", 0.0009, 0.8338, 0.0563], ["Si", 0.9994, 0.333, 0.0553], ["C", 0.1667, 0.5, 0.07], ["C", 0.3333, 0.8333, 0.07], ["C", 0.1667, 1.0, 0.07], ["C", 0.3333, 0.3333, 0.07], ["C", 0.5, 0.6667, 0.07], ["C", 0.5, 0.1667, 0.07], ["C", 0.6667, 0.5, 0.07], ["C", 0.8333, 0.8333, 0.07], ["C", 0.6667, 1.0, 0.07], ["C", 0.8333, 0.3333, 0.07], ["C", 0.0, 0.6667, 0.07], ["C", 0.0, 0.1667, 0.07], ["Si", 0.1667, 0.5, 0.1122], ["Si", 0.3333, 0.8333, 0.1122], ["Si", 0.1667, 1.0, 0.1122], ["Si", 0.3333, 0.3333, 0.1122], ["Si", 0.5, 0.6667, 0.1122], ["Si", 0.5, 0.1667, 0.1122], ["Si", 0.6667, 0.5, 0.1122], ["Si", 0.8333, 0.8333, 0.1122], ["Si", 0.6667, 1.0, 0.1122], ["Si", 0.8333, 0.3333, 0.1122], ["Si", 0.0, 0.6667, 0.1122], ["Si", 0.0, 0.1667, 0.1122], ["C", 0.1667, 0.6667, 0.1262], ["C", 0.3333, 0.0, 0.1262], ["C", 0.1667, 0.1667, 0.1262], ["C", 0.3333, 0.5, 0.1262], ["C", 0.5, 0.8333, 0.1262], ["C", 0.5, 0.3333, 0.1262], ["C", 0.6667, 0.6667, 0.1262], ["C", 0.8333, 0.0, 0.1262], ["C", 0.6667, 0.1667, 0.1262], ["C", 0.8333, 0.5, 0.1262], ["C", 0.0, 0.8333, 0.1262], ["C", 0.0, 0.3333, 0.1262], ["Si", 0.1667, 0.6667, 0.1683], ["Si", 0.3333, 0.0, 0.1683], ["Si", 0.1667, 0.1667, 0.1683], ["Si", 0.3333, 0.5, 0.1683], ["Si", 0.5, 0.8333, 0.1683], ["Si", 0.5, 0.3333, 0.1683], ["Si", 0.6667, 0.6667, 0.1683], ["Si", 0.8333, 0.0, 0.1683], ["Si", 0.6667, 0.1667, 0.1683], ["Si", 0.8333, 0.5, 0.1683], ["Si", 0.0, 0.8333, 0.1683], ["Si", 0.0, 0.3333, 0.1683], ["C", 1.0, 0.5, 0.1822], ["C", 0.1667, 0.8333, 0.1822], ["C", 0.0, 0.0, 0.1822], ["C", 0.1667, 0.3333, 0.1822], ["C", 0.3333, 0.6667, 0.1822], ["C", 0.3333, 0.1667, 0.1822], ["C", 0.5, 0.5, 0.1822], ["C", 0.6667, 0.8333, 0.1822], ["C", 0.5, 1.0, 0.1822], ["C", 0.6667, 0.3333, 0.1822], ["C", 0.8333, 0.6667, 0.1822], ["C", 0.8333, 0.1667, 0.1822], ["Si", 1.0, 0.5, 0.2244], ["Si", 0.1667, 0.8333, 0.2244], ["Si", 0.0, 0.0, 0.2244], ["Si", 0.1667, 0.3333, 0.2244], ["Si", 0.3333, 0.6667, 0.2244], ["Si", 0.3333, 0.1667, 0.2244], ["Si", 0.5, 0.5, 0.2244], ["Si", 0.6667, 0.8333, 0.2244], ["Si", 0.5, 1.0, 0.2244], ["Si", 0.6667, 0.3333, 0.2244], ["Si", 0.8333, 0.6667, 0.2244], ["Si", 0.8333, 0.1667, 0.2244], ["C", 0.1667, 0.6667, 0.2384], ["C", 0.3333, 0.0, 0.2384], ["C", 0.1667, 0.1667, 0.2384], ["C", 0.3333, 0.5, 0.2384], ["C", 0.5, 0.8333, 0.2384], ["C", 0.5, 0.3333, 0.2384], ["C", 0.6667, 0.6667, 0.2384], ["C", 0.8333, 0.0, 0.2384], ["C", 0.6667, 0.1667, 0.2384], ["C", 0.8333, 0.5, 0.2384], ["C", 0.0, 0.8333, 0.2384], ["C", 0.0, 0.3333, 0.2384], ["H", 0.1667, 0.6667, 0.2623], ["H", 0.3333, 0.0, 0.2623], ["H", 0.1667, 0.1667, 0.2623], ["H", 0.3333, 0.5, 0.2623], ["H", 0.5, 0.8333, 0.2623], ["H", 0.5, 0.3333, 0.2623], ["H", 0.6667, 0.6667, 0.2623], ["H", 0.8333, 0.0, 0.2623], ["H", 0.6667, 0.1667, 0.2623], ["H", 0.8333, 0.5, 0.2623], ["H", 0.0, 0.8333, 0.2623], ["H", 0.0, 0.3333, 0.2623], ["O", 0.9788, 0.6085, 0.8628], ["N", 0.0145, 0.4572, 0.6527], ["Si", 0.4105, 0.389, 0.8817], ["O", 0.7611, 0.1031, 0.8356], ["N", 0.5185, 0.8528, 0.7392], ["Si", 0.4324, 0.9517, 0.7443], ["Si", 0.5559, 0.35, 0.8323], ["O", 0.1069, 0.6198, 0.912], ["N", 0.9881, 0.9752, 0.6485], ["O", 0.9623, 0.1938, 0.7956], ["Si", 0.0426, 0.1592, 0.945], ["N", 0.1234, 0.2412, 0.7465], ["O", 0.6712, 0.9425, 0.7894], ["O", 0.2424, 0.3421, 0.8834], ["Si", 0.1697, 0.3166, 0.7111], ["Si", 0.9595, 0.9249, 0.8948], ["Al", 0.9438, 0.7555, 0.7808], ["Si", 0.6063, 0.1981, 0.6698], ["O", 0.7583, 0.3075, 0.9266], ["O", 0.3172, 0.1691, 0.6475], ["N", 0.3403, 0.6496, 0.6498], ["O", 0.799, 0.8493, 0.909], ["N", 0.8559, 0.6567, 0.8177], ["O", 0.022, 0.0015, 0.9629], ["O", 0.5206, 0.66, 0.6964], ["N", 0.922, 0.4138, 0.815], ["Si", 0.3615, 0.9548, 0.9413], ["N", 0.0122, 0.8826, 0.7476], ["Si", 0.5315, 0.6138, 0.8335], ["N", 0.4014, 0.552, 0.752], ["O", 0.9824, 0.6225, 0.7695], ["N", 0.7119, 0.7777, 0.7426], ["Si", 0.9854, 0.8139, 0.6612], ["O", 0.7095, 0.4023, 0.8486], ["Si", 0.128, 0.8893, 0.72], ["O", 0.1922, 0.359, 0.6446], ["O", 0.8316, 0.5495, 0.9119], ["O", 0.8543, 0.1457, 0.6468], ["O", 0.6397, 0.8097, 0.6464], ["O", 0.4269, 0.1109, 0.9243], ["O", 0.4852, 0.2018, 0.6904], ["Si", 0.2408, 0.2362, 0.7748], ["O", 0.2983, 0.6289, 0.9667], ["Si", 0.9864, 0.6528, 0.8971], ["Si", 0.3161, 0.5028, 0.9496], ["Si", 0.6862, 0.9179, 0.7548], ["N", 0.2305, 0.1094, 0.8008], ["O", 0.4964, 0.909, 0.8349], ["N", 0.9767, 0.9205, 0.8575], ["O", 0.384, 0.9789, 0.7777], ["Si", 0.8727, 0.8349, 0.7223], ["N", 0.9151, 0.3469, 0.7528], ["O", 0.463, 0.5125, 0.9637], ["Si", 0.9122, 0.2485, 0.8251], ["Si", 0.8272, 0.2095, 0.923], ["O", 0.2017, 0.478, 0.6987], ["O", 0.2297, 0.8906, 0.8373], ["O", 0.0196, 0.2554, 0.8516], ["Si", 0.07, 0.25, 0.885], ["O", 0.9848, 0.3086, 0.906], ["O", 0.6675, 0.3297, 0.6455], ["O", 0.4093, 0.6287, 0.8142], ["O", 0.2736, 0.8772, 0.7265], ["Si", 0.8507, 0.8047, 0.8318], ["Si", 0.5046, 0.6632, 0.6616], ["Al", 0.12, 0.9787, 0.8278], ["Si", 0.3182, 0.531, 0.784], ["O", 0.2963, 0.7072, 0.8683], ["N", 0.0378, 0.829, 0.9096], ["N", 0.6381, 0.3769, 0.962], ["O", 0.4324, 0.285, 0.8583], ["O", 0.1338, 0.825, 0.6471], ["N", 0.0095, 0.2231, 0.6897], ["Si", 0.8675, 0.5212, 0.8351], ["Si", 0.4794, 0.2694, 0.9406], ["O", 0.7148, 0.0545, 0.9089], ["N", 0.7567, 0.2428, 0.6907], ["N", 0.1744, 0.3282, 0.9596], ["N", 0.9716, 0.7805, 0.6979], ["O", 0.6524, 0.8348, 0.9631], ["O", 0.8468, 0.94, 0.698], ["Si", 0.9981, 0.4863, 0.7788], ["O", 0.5084, 0.5253, 0.6459], ["O", 0.5563, 0.4905, 0.8175], ["O", 0.4926, 0.5536, 0.8681], ["N", 0.8821, 0.6768, 0.9627], ["Si", 0.6576, 0.9368, 0.8248], ["N", 0.681, 0.7905, 0.8349], ["Si", 0.9635, 0.2204, 0.7602], ["O", 0.1982, 0.0358, 0.6989], ["Si", 0.3269, 0.1789, 0.6838], ["O", 0.3045, 0.3065, 0.697], ["O", 0.5318, 0.0465, 0.6492], ["O", 0.367, 0.8436, 0.9174], ["Si", 0.9311, 0.0581, 0.6726], ["O", 0.8126, 0.0837, 0.7438], ["Si", 0.3349, 0.8341, 0.8452], ["Si", 0.5169, 0.6877, 0.7323], ["O", 0.9442, 0.4676, 0.9637], ["O", 0.3783, 0.2296, 0.7584], ["O", 0.3269, 0.5686, 0.916], ["Si", 0.8089, 0.4681, 0.944], ["O", 0.1709, 0.5434, 0.7822], ["N", 0.0419, 0.1056, 0.9084], ["O", 0.3496, 0.2014, 0.9658], ["O", 0.8449, 0.6797, 0.6451], ["Al", 0.7484, 0.2192, 0.7315], ["Si", 0.1912, 0.4946, 0.6629], ["Si", 0.2744, 0.6806, 0.9047], ["O", 0.4867, 0.9861, 0.9653], ["Al", 0.7291, 0.9301, 0.9314], ["O", 0.4634, 0.3685, 0.9146], ["Si", 0.3874, 0.1299, 0.7862], ["Si", 0.9114, 0.2922, 0.6721], ["N", 0.1951, 0.8729, 0.9613], ["Si", 0.0263, 0.822, 0.9476], ["O", 0.267, 0.3682, 0.7963], ["O", 0.5659, 0.1154, 0.7384], ["O", 0.527, 0.2273, 0.8077], ["O", 0.9541, 0.9046, 0.8034], ["N", 0.8737, 0.1432, 0.9562]]}, "definitions": "The barrier for holes is the channel's valence edge less the insulator's, and that for electrons is the insulator's conduction edge less the channel's. By our own rule, the glass's valence edge passes over one filled level for every 20 anions, which in oxides usually puts it 0.2 to 0.7 eV under the highest, and with nitrogen can put it further. Its conduction edge passes over up to as many empty levels that are spread over fewer than ten atoms.", "run_times": ["r²SCAN and HSE06 on the channel's crystal (8 atoms): 8 s on 16 vCPUs (Intel Xeon).", "melt, quench and vibrations of the glass with PET-MAD, 6 runs (121 atoms): 1,968 to 2,342 s each on 4 vCPUs (AMD EPYC).", "r²SCAN relaxation of the glass in the DFT code, 6 runs (121 atoms): 79 to 375 s each on 16 vCPUs (AMD EPYC, Intel Xeon).", "levels of the glass in the DFT code, once with HSE06 and twice with dielectric-dependent PBE0, 6 runs (121 atoms): 205 to 461 s each on 16 vCPUs (AMD EPYC, Intel Xeon).", "melt and quench of the insulator on the channel with PET-MAD, 10 runs (289 atoms): 1,358 to 1,870 s each on 16 vCPUs (AMD EPYC).", "r²SCAN relaxation of the stack in the DFT code, 10 runs (385 atoms): 147 to 444 s each on 16 vCPUs (AMD EPYC, Intel Xeon)."]}